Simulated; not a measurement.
{"material": "amorphous Mg₇₀Ga₂₀Zn₁₀", "nominal_atomic_percent": {"Ga": 20.0, "Mg": 70.0, "Zn": 10.0}, "how_its_cells_were_made": "The learned potential PET-MAD-S 1.6 cooled 6 melts of about 100 atoms (starting temperature 1000 to 1300 K) at 11 to 14 K/ps, with its pressure corrected to DFT's, to 45% of their starting temperature, and then to 300 K in a few ps. VASP, in r²SCAN at one k-point, without spin, then relaxed each glass's atoms and volume at 0 K. So fast a quench leaves more disorder than a real glass has, and the composition may really crystallise or unmix.", "cell": "Number 6 of 6. One cell's values scatter about the glass's.", "atoms_in_the_cell": {"Ga": 20, "Mg": 70, "Zn": 10}, "structure": {"method": "A learned potential's quench, relaxed in r²SCAN by VASP.", "cubic_cell_side_angstrom": 12.691, "positions_angstrom": {"Ga": [[3.28, 0.01, 7.47], [8.48, 11.82, 12.03], [0.9, 7.0, 1.86], [0.89, 10.76, 12.53], [10.48, 1.77, 5.66], [9.53, 5.93, 4.01], [7.68, 9.48, 6.16], [2.21, 4.02, 9.21], [2.15, 3.26, 4.93], [12.45, 5.34, 9.45], [7.27, 7.42, 4.03], [10.25, 11.08, 2.92], [9.02, 2.76, 9.99], [5.18, 11.48, 9.84], [8.41, 2.08, 3.93], [5.73, 0.95, 8.05], [5.4, 9.27, 0.86], [4.78, 6.82, 12.45], [2.93, 7.4, 6.01], [9.7, 10.1, 10.32]], "Mg": [[8.95, 12.04, 5.21], [6.79, 1.18, 10.71], [1.31, 0.71, 12.12], [11.77, 8.08, 9.3], [3.58, 11.51, 12.48], [11.96, 3.91, 4.74], [11.17, 12.08, 0.4], [4.59, 5.18, 5.37], [10.42, 9.92, 7.21], [2.0, 8.73, 3.69], [2.6, 8.67, 0.69], [3.54, 2.8, 7.25], [7.39, 7.04, 1.12], [10.71, 6.48, 6.75], [7.03, 4.68, 3.51], [8.9, 4.08, 6.05], [2.29, 8.54, 8.4], [4.69, 7.0, 2.65], [0.98, 3.61, 11.56], [12.51, 6.74, 12.03], [8.55, 8.23, 8.65], [9.62, 3.83, 2.04], [6.52, 3.77, 8.54], [7.21, 10.2, 3.22], [2.71, 10.51, 5.96], [12.5, 4.59, 1.68], [5.5, 9.07, 8.1], [2.37, 11.3, 9.7], [12.09, 6.88, 4.09], [0.28, 8.5, 6.33], [6.2, 2.51, 5.66], [12.2, 11.05, 4.89], [8.41, 1.48, 7.61], [11.08, 0.08, 7.71], [0.58, 1.12, 5.78], [2.08, 5.61, 3.82], [9.24, 1.73, 12.58], [1.0, 1.32, 8.92], [1.54, 2.24, 2.32], [4.6, 2.2, 0.2], [9.38, 7.28, 11.45], [6.23, 12.11, 0.69], [9.79, 8.76, 4.25], [1.21, 5.35, 6.89], [3.39, 0.72, 4.71], [9.18, 9.59, 0.82], [6.16, 0.55, 3.39], [9.26, 5.33, 9.07], [2.8, 5.1, 0.84], [6.45, 6.66, 10.09], [11.2, 1.09, 3.07], [5.74, 11.65, 6.0], [12.13, 11.45, 10.15], [4.22, 10.73, 3.0], [11.31, 3.21, 8.05], [10.44, 6.84, 1.5], [7.06, 6.44, 6.76], [12.19, 9.38, 1.94], [4.13, 8.92, 10.74], [3.74, 1.41, 10.08], [10.7, 4.35, 11.68], [5.11, 8.7, 5.12], [4.16, 5.99, 8.2], [7.56, 4.23, 11.89], [7.78, 11.35, 8.5], [4.35, 3.2, 3.05], [7.04, 9.55, 11.22], [1.35, 11.84, 2.46], [4.51, 4.34, 10.9], [2.37, 6.41, 10.64]], "Zn": [[11.53, 9.28, 11.89], [8.55, 12.68, 2.04], [5.58, 4.73, 1.06], [11.58, 1.64, 10.73], [7.11, 2.55, 1.5], [11.89, 2.2, 0.6], [0.5, 11.02, 7.59], [1.27, 8.94, 10.83], [9.57, 0.22, 10.02], [3.71, 0.54, 1.99]]}}, "density": {"method": "The volume that VASP's r²SCAN gave after the learned potential's quench.", "known_error": "Against 31 measured amorphous metals it was 3% high on average, and its root-mean-square error in a change was 9%.", "g_per_cm3": 3.05}, "resistivity": {"method": "Calculated by the Kubo–Greenwood formula, in r²SCAN without spin, by our plane-wave PAW DFT code, at 500 eV on a shifted 3×3×3 mesh. The formula's delta function is broadened to a half-width of 0.1 eV at 1/e of its height. The conductivity is averaged over the axes. The structure is VASP's relaxed one, with no thermal motion, so the temperature enters only by the Fermi function. Spin–orbit coupling, localisation beyond the cell, and a real sample's impurities, voids and surfaces are left out.", "known_error": "It narrowly missed our bar on 93 measured amorphous metals with under 40% of Mn, Fe and Co. It was about 10% low on average, and the root-mean-square error of the logarithm was 26% (32% among films), against 53% for one constant. By a split made afterwards, the 71 that are based on transition metals give 21% against 28%, with 83% of clearly different pairs in the right order, where our bar is 85%. All ten that measure over 300 µΩ cm came out at 0.4 to 0.7 of that. Only one of the 93 held nitrogen, and none was a boride or phosphide of an early transition metal.", "cautions": ["Some of these results are doubtful; see the notes after them."], "at_300_k_microohm_cm": 68.8, "at_other_broadenings_microohm_cm": {"0.05 eV": 85.1, "0.2 eV": 63.2, "0.4 eV": 68.6}, "notes_on_the_results": {"cautions": ["In this cell, the program found no broadening at which the conductivity is level at 300 K.", "Halving or doubling the broadening changes it by over a fifth, so it isn't converged.", "Among the 16 checked alloys that were calculated at under 100 µΩ cm, one constant did nearly as well as this method (27% against 24%), and so good a conductor can need a larger cell."]}}, "density_of_states": {"method": "Our sums over the same levels, in r²SCAN without spin, by our plane-wave PAW DFT code, each broadened by exp(−x²/s²) with s = 0.15 eV, and counting both spins.", "known_error": "It wasn't checked against measurements. A measured Sommerfeld coefficient is larger than the bare one, by the electrons' coupling to vibrations and spins.", "at_the_fermi_level_per_ev_and_atom": 0.34}, "run_times": ["r²SCAN ground state and Kubo–Greenwood sums in our DFT code (100 atoms): 208 s on 16 vCPUs (AMD EPYC)."]}